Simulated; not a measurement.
{"formula": "La6Zn5Ga", "space_group": "Cmmm", "property": "optical response and colour of a metal", "method": {"name": "r²SCAN", "program": "dft", "known_error": "In our tests on 21 metals, its reflectance near 633 nm missed the measured one by 4 percentage points in the median, but by 19 to 28 in copper, TiN and AuAl₂, and in an earlier test by 38 in VN."}, "notes": ["The spectrum is that of independent particles, without local fields or spin–orbit coupling. The free electrons' damping isn't calculated, but taken as 0.1 eV. The transitions between bands are smeared by 0.1 eV, and their lifetimes, which would smooth peaks and dips, are left out.", "A reflectance is a flat surface's at normal incidence, and the colour is that of its mirror reflection in daylight. They and ε are means over polarisations. The film is free-standing and has that mean ε, and the sunlight is AM1.5G. The sphere is far smaller than the wavelength, and a value for a range is a mean over photon energy. The dip is the lowest clear local minimum from 390 to 750 nm, and its place is only rough.", "r²SCAN misplaces the f levels of La, so the transitions from or to them are unreliable.", "The lowest plasmon is taken as the first energy at which ε₁ rises through zero with an ε₂ under 2, or under 5 if that zero is sharp. The strongest peak of energy loss can lie far higher. Over 8 eV ε₁ often grazes zero, so the plasmon can be many eV wide, and another zero could have counted. Its energy hasn't been tested against measurement."], "values": {"unscreened_plasma_energy_of_free_electrons_eV": 3.54, "least_unscreened_plasma_energy_over_polarisations_eV": 3.39, "polarisation_of_plasmon_and_onset": "none, as they are those of the mean ε", "lowest_plasmon_eV": 11.84, "interband_onset_eV": null, "reflectance_percent": {"450 nm": 62, "550 nm": 63, "633 nm": 59, "650 nm": 59}, "permittivity_at_633_nm": {"ε1": -4.4, "ε2": 21}, "dip_in_reflectance": {"wavelength_nm": 620, "reflectance_percent": 59}, "interband_ε2": {"0.5 eV": 37, "0.75 eV": 26, "1 eV": 33, "1.25 eV": 37, "1.5 eV": 30, "2 eV": 21, "3 eV": 8.3, "5 eV": 6.3}, "plasmonic_quality_−ε1/ε2_at_633_nm": 0.21, "colour_CIELAB": {"L*": 83, "a*": -4, "b*": 0, "C*": 4}, "sunlight_absorbed_by_an_opaque_piece_percent": 37, "daylight_through_a_10_nm_film_percent": 21, "width_of_hyperbolic_range_eV": 0.0, "absorption_of_a_small_sphere_in_water_um2_per_um3": {"400 to 700 nm": 19, "700 to 1350 nm": 4.5}, "mean_interband_ε2_from_800_to_2500_nm": 32}, "structure": {"cell": {"a": 5.313, "b": 15.937, "c": 7.522}, "sites": [["La", "4k", 0, 0, 0.2542], ["La", "8n", 0, 0.3341, 0.2519], ["Zn", "2b", 0.5, 0, 0], ["Zn", "4i", 0, 0.1672, 0], ["Zn", "4j", 0, 0.1698, 0.5], ["Ga", "2c", 0.5, 0, 0.5]], "relaxed_in": "r²SCAN", "starting_structure": "a calculated one from the Alexandria database"}, "ground_state": {"method": "r²SCAN", "program": "dft", "energy_above_hull_meV_per_atom": 13, "magnetic_order": "none"}, "notes_on_the_results": {"notes": ["The free electrons' plasma energy is 3.54 eV (3.5 along a, 3.4 along b and 3.7 along c). The mean ε₁ first rises through zero at 0.84 eV, but with an ε₂ of 30 that is too damped to count as a plasmon. The lowest zero that is sharp, or has little loss, is the plasmon at 11.84 eV.", "Up to 8 eV, the mean ε₂ of the transitions between bands has a local peak of 38 at 1.2 eV. It is already over 1 at 0.3 eV, the lowest energy that is looked at, so no onset is given. A clear window, in which it stays under 1 just above the plasmon, is looked for only where the plasmon lies under 5 eV.", "The absorption of a small sphere of it in water has no strong, clear peak between 0.5 and 5 eV, but rises to 77 μm² per μm³ by 5 eV. The sphere's plasmon needs ε₁ near −3.5 and a small ε₂."]}, "run_times": {"this_property": ["r²SCAN single point with independent-particle optics (12 atoms, 192 k-points, 96-point k-mesh for the optics, 232 bands, k·p interpolation between the k-points): 4.0 min on 4 vCPUs (AMD EPYC)."]}}